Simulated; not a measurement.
{"formula": "CdCrO4", "space_group": "Cmcm", "property": "Seebeck coefficient against doping and temperature", "of": {"carriers": "electrons"}, "method": {"name": "Boltzmann equation at a constant relaxation time, on HSE06's bands with spin–orbit coupling, as our own script fitted them to its levels and r²SCAN's", "program": "The DFT code and BoltzTraP2 26.3.1", "known_error": "In our only tests with gaps over 1 eV in r²SCAN, on three oxides and TiCoSb, whose gaps reach 2.2 eV, it fell short of all 14 measured coefficients, typically by a third."}, "notes": ["BoltzTraP2 interpolated the bands from 109 k-points that symmetry leaves distinct, and misses further points near the edges by about 2 meV.", "Each mass is that of one parabolic band with as many electrons and the same conductivity or Seebeck coefficient.", "The values without an axis are for grains of all orientations side by side.", "While one sign of carrier conducts, the coefficient depends on how the relaxation time changes with energy, and not on its length. The second set of values has scattering in proportion to the density of states, which in doped crystals missed measurements by more, nearly always falling short, and sometimes had the wrong sign.", "Doping only moves the Fermi level in the static crystal's bands, which is crude at 10²¹ per cm³. Phonon drag and polarons are left out, and whether the crystal can be so doped or so heated isn't calculated.", "The remaining notes are on the crystal's structure and ground state.", "The gap in r²SCAN is typically 20 to 30% too narrow, by our tests."], "caution": "Some of these results are doubtful; see the notes after them.", "structure": {"cell": {"a": 5.678, "b": 8.697, "c": 6.963}, "sites": [["Cd", "4a", 0, 0, 0], ["Cr", "4c", 0, 0.361, 0.25], ["O", "8f", 0, 0.2555, 0.0596], ["O", "8g", 0.2424, 0.4709, 0.25]], "relaxed_in": "r²SCAN", "starting_structure": "a calculated one from the Materials Project"}, "values": {"net_doping_per_cm3": [1e+18, 1e+19, 1e+20, 1e+21], "seebeck_coefficient_microvolt_per_K": {"300 K": [-651, -453, -259, -106], "600 K": [-757, -559, -363, -182], "900 K": [-811, -613, -415, -223]}, "seebeck_coefficient_with_scattering_by_density_of_states_microvolt_per_K": {"300 K": [-599, -401, -208, -39], "600 K": [-682, -484, -287, -101], "900 K": [-738, -540, -342, -152]}, "seebeck_coefficient_by_axis_microvolt_per_K": {"a": {"300 K": [-711, -513, -318, -156], "600 K": [-818, -620, -422, -229], "900 K": [-850, -652, -453, -255]}, "b": {"300 K": [-642, -444, -249, -83], "600 K": [-731, -532, -336, -152], "900 K": [-786, -588, -390, -199]}, "c": {"300 K": [-644, -446, -253, -107], "600 K": [-757, -559, -363, -184], "900 K": [-811, -613, -415, -224]}}, "conductivity_over_relaxation_time_1e18_per_ohm_m_s": {"300 K": [0.012, 0.12, 1.1, 10], "600 K": [0.0093, 0.093, 0.92, 8.3], "900 K": [0.0071, 0.071, 0.7, 6.5]}, "conductivity_over_relaxation_time_by_axis_1e18_per_ohm_m_s": {"a": {"300 K": [0.004, 0.04, 0.42, 5.8], "600 K": [0.0054, 0.055, 0.55, 5.9], "900 K": [0.0053, 0.053, 0.53, 5.2]}, "b": {"300 K": [0.018, 0.17, 1.7, 14], "600 K": [0.012, 0.12, 1.2, 9.8], "900 K": [0.0082, 0.082, 0.8, 7.0]}, "c": {"300 K": [0.013, 0.13, 1.3, 11], "600 K": [0.01, 0.1, 1.0, 9.1], "900 K": [0.0078, 0.078, 0.78, 7.2]}}, "fermi_level_above_the_conduction_band_bottom_eV": {"300 K": [-0.13, -0.08, -0.01, 0.09], "600 K": [-0.33, -0.21, -0.09, 0.05], "900 K": [-0.56, -0.38, -0.2, -0.01]}, "conductivity_mass_in_electron_masses": {"300 K": [2.4, 2.4, 2.5, 2.8], "600 K": [3.0, 3.0, 3.1, 3.4], "900 K": [4.0, 4.0, 4.0, 4.3]}, "seebeck_mass_in_electron_masses": {"300 K": [3.4, 3.4, 3.4, 3.8], "600 K": [3.9, 3.9, 3.9, 4.1], "900 K": [3.9, 3.9, 3.9, 3.9]}, "highest_power_factor_over_relaxation_time_1e10_W_per_m_K2_s": {"300 K": 11, "600 K": 27, "900 K": 32}, "doping_at_that_power_factor_per_cm3": {"300 K": 1e+21, "600 K": 1e+21, "900 K": 1e+21}, "seebeck_coefficient_at_that_power_factor_microvolt_per_K": {"300 K": -106, "600 K": -182, "900 K": -223}, "gap_of_these_bands_eV": 3.54}, "ground_state": {"method": "r²SCAN", "program": "dft", "energy_above_hull_meV_per_atom": 0, "magnetic_order": "none"}, "notes_on_the_results": {"notes": ["The bands are r²SCAN's, corrected by a fit to HSE06's own levels at 40 k-points. Near the edges the fit misses a point that is left out of it by about 2 meV, on average.", "The bands have a gap of 3.54 eV, against a gap of 2.45 eV in r²SCAN with spin–orbit coupling.", "Within 0.3 eV of their bottom, the conduction bands have minima at the zone-boundary point k = (0, 1, 0) (one valley), at Γ (one valley, 0.12 eV higher), at the zone-boundary point k = (0, 1, 0) (one valley, 0.15 eV higher) and at a point near k = (0.62, 0, 0.5) (2 valleys, 0.20 eV higher). Here k is in the reciprocal axes of the conventional cell. Valleys with a barrier of under 15 meV between them count as one.", "The highest power factor is sought among the dopings of 10¹⁷ to 10²¹ per cm³ that give the coefficient the carriers' own sign, and leave the Fermi level within 0.5 eV of the gap. At 300, 600 and 900 K it is still rising at one of those limits."]}, "run_times": {"this_property": ["r²SCAN+SOC single point with band energies, 3 runs (12 atoms, 48 k-points): from 8 s (bands at 10 k-points) to 23 s (bands at 85 k-points) on 16 vCPUs (AMD EPYC), summing to 48 s.", "Gaussian-process model of a hybrid's correction to the bands, 3 runs: 1 to 2 s each on 4 vCPUs (Intel Xeon), summing to 4 s.", "HSE06+SOC single point with band energies, 2 runs (12 atoms, 24 k-points, light settings): 71 s (bands at 18 k-points) and 73 s (bands at 12 k-points) on 16 vCPUs (AMD EPYC).", "BoltzTraP2, band interpolation and Boltzmann transport (12 atoms, 10 bands, 109 irreducible k-points): 5 s on 4 vCPUs (Intel Xeon).", "BoltzTraP2, band interpolation and search for valleys (12 atoms, 10 bands, 109 irreducible k-points): 2 s on 4 vCPUs (Intel Xeon).", "Together these used 52 vCPU-minutes."]}}